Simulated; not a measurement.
{"series": "Selective deposition: Ru(cymene)(chd) [(1,3-cyclohexadiene)(p-cymene)ruthenium], after each inhibitor, on two surfaces. The first is bare Cu(111), and the second is methylated amorphous SiO₂ (a model of SiOCH), with 2.8 Si–CH₃ and 1.4 OH per nm²", "what_changes": "the inhibitor", "about": "These values are gathered from the members' own records, and the series may have further members that aren't given here. A pair of members is compared in the methods that have both. The methods disagree on it if two put it in opposite orders, each by more than any stated margin, and it's otherwise too close to tell if one is within that margin. Signs are counted likewise. A percentage is null where the mean size is within the margin. Agreement between methods doesn't show that they're right.", "quantities": [{"quantity": "the inhibitor's binding energy on the first clean surface less that on the second, in eV, which is negative where the first binds it more strongly", "methods_and_checks": ["Plane-wave PAW DFT, on periodic slabs. Learned potentials quenched any glass and proposed the poses and paths, and r²SCAN+rVV10 refined the lowest, so it gives the structures, bond lengths and charges. The other functionals' energies are single points on those structures, with hybrids only where the slab has a gap. A lower pose or path may exist, and only a few sorts of first reaction were searched. This method's transition states missed our check against measurements: r²SCAN+rVV10 put 18 of 19, mostly of small molecules on silicon and metals, lower against the gas than experiments do, and was off by 0.38 eV on average (76% of their mean size, or 3.7 decades in a rate at 250 °C), and rev-vdW-DF2 by 0.30 eV (59%). A second check judged r²SCAN+rVV10's mean errors by pass marks that we fixed beforehand. Its measurements are mostly of small molecules, and its desorptions mostly of weakly bound ones, near 200 K. The 55 free-energy barriers to desorption from metals were 22% off, mostly too high, which passes, but is no better than guessing one value for all (rev-vdW-DF2 was 30% off, mostly too low, and misses). Without Au and Ag r²SCAN+rVV10's error is 32%, which would miss. The 31 on bare oxides and graphite were 18% off, which passes (rev-vdW-DF2 was 29% off, and misses). The 20 prefactors of desorption were 1.5 decades off, mostly too high, which only just passes, but is no better than guessing one value for all. The 16 free-energy barriers to a first reaction on metals were 26% off, mostly too low, which misses (rev-vdW-DF2 was 26% off, mostly too low, and misses). The 14 free-energy barriers to a layer's decomposition on metals were 51% off, mostly too high, which misses, and is no better than guessing one value for all (rev-vdW-DF2 was 50% off, and misses). The worst was four times too high, in a perfect layer that left its fragments no free site, and 3 more layers gave no value. The 10 chances that a precursor reacts at a collision were 4.2 decades off, too high in 8, which misses, and is no better than guessing one value for all (rev-vdW-DF2 was 4.0 decades off, too high in 8, and misses). About half of those references are our estimates from the dose that saturates a face, whereas the calculation is for its best site. The 12 chances that H₂ or CH₄ reacts at a collision with a metal were 1.6 decades off, too high in 12, which passes (rev-vdW-DF2 was 1.0 decades off, too high in 10, and passes). The 43 full layers' densities were 27% off, which misses. On metals the outcome was right for 42 of 43 molecules that react on heating, and 18 of 27 that leave whole, which misses. Another 5 of its slowest cases hadn't ended. No rate was checked for a precursor of Mo, Ru or Hf, on a native oxide, or for any precursor on a layer. These are calculated steps on ideal slabs, and no forecast of whether or where a film grows, even where the methods agree. A rule that we built on such steps called 22 of 50 published cases of selective deposition rightly (44%), where always saying “no selectivity” gets 25."], "members": [{"member": "BuSH [butanethiol]", "r²SCAN+rVV10": -0.39, "rev-vdW-DF2": -0.16, "optB88-vdW": -0.03}, {"member": "SiMe₂(NMe₂)₂ [bis(dimethylamino)dimethylsilane]", "r²SCAN+rVV10": -0.24, "rev-vdW-DF2": 0.09, "optB88-vdW": 0.16}, {"member": "SiMe₃(NMe₂) [(dimethylamino)trimethylsilane]", "r²SCAN+rVV10": -0.09, "rev-vdW-DF2": 0.13, "optB88-vdW": 0.17}, {"member": "aniline", "r²SCAN+rVV10": -0.25, "rev-vdW-DF2": 0.04, "optB88-vdW": 0.17}], "agreement": {"margin": 0.05, "all methods": {"on_each_member's_sign": {"agree": 0, "disagree": 3, "too_close_to_tell": 1}, "on_each_pair's_order": {"agree": 3, "disagree": 0, "too_close_to_tell": 3}}, "rev-vdW-DF2 against r²SCAN+rVV10": {"on_each_member's_sign": {"agree": 1, "disagree": 2, "too_close_to_tell": 1}, "on_each_pair's_order": {"agree": 4, "disagree": 0, "too_close_to_tell": 2}, "mean_difference": 0.267, "mean_absolute_difference_as_percent_of_the_mean_size": 110.3, "mean_absolute_difference_in_changes_between_members_as_percent_of_their_mean_size": 42.9}, "optB88-vdW against r²SCAN+rVV10": {"on_each_member's_sign": {"agree": 0, "disagree": 3, "too_close_to_tell": 1}, "on_each_pair's_order": {"agree": 3, "disagree": 0, "too_close_to_tell": 3}, "mean_difference": 0.36, "mean_absolute_difference_as_percent_of_the_mean_size": 148.5, "mean_absolute_difference_in_changes_between_members_as_percent_of_their_mean_size": 57.1}}}]}